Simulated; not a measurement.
{"material": "amorphous As₃₉Ge₁₈Te₂₈Se₁₅", "nominal_atomic_percent": {"As": 39.0, "Ge": 18.0, "Se": 15.0, "Te": 28.0}, "how_its_cells_were_made": "A learned potential (a NEP) cooled 6 melts of about 100 atoms (starting temperature 1200 K) at 0.7 K/ps, under 0.3 GPa, and another, PET-MAD, annealed them. VASP, in r²SCAN+rVV10 without spin, then relaxed each glass's atoms and volume at 0 K. The melts were cooled under a load, which was chosen to bring six trial glasses near their measured densities. So fast a quench leaves more disorder than a real glass has, and the composition may really crystallise or unmix.", "cells": 6, "density": {"method": "The volume that VASP's r²SCAN+rVV10 gave after the learned potential's quench.", "known_error": "It was about 4% under the measured density in 32 chalcogenide glasses and films.", "g_per_cm3": 4.98}, "thermal_conductivity": {"method": "Calculated by the harmonic theory of Allen and Feldman, in r²SCAN+rVV10 without spin, by our plane-wave PAW DFT code. That relaxed each cell's atoms again at its volume, to 0.003 eV/Å, and found its force constants by perturbation theory, at 300 eV and Γ. They were interpolated to 4×4×4 wavevectors, with the long-ranged forces of the Born charges. Those forces are left out in cell 6, where the filled and empty levels at that k-point, which may be a defect's, lie within 0.5 eV, and the levels there are smeared by 0.05 eV. A mode's diffusivity sums its couplings to the others by the heat flux, and we gave that sum's delta function a Gaussian's standard deviation of 0.38 to 0.39 meV, which is four spacings of the lower half of the modes. The modes have Bose–Einstein statistics, and the structure is frozen at every temperature. Anharmonicity, the long free paths of sound waves, any electrons' heat and a film's interfaces are left out.", "known_error": "It usually reads low, and it failed its check on changes. For about 35 chalcogenide glasses and films at room temperature, it gave a median of about 0.75 of the measured value, and 0.6 to 1.15 for eight in ten. Most bulk selenides read about 0.7, as did Ge₂Sb₂Te₅, the best-measured film, while one laboratory's films and two Te-rich glasses mostly read high. It followed the changes among bulk Ge–Ga–Se glasses, but among like tellurides it did worse than assuming none. Other temperatures are unchecked, and many such glasses soften or crystallise below 600 K.", "numerical_tests": "In tests on about ten chalcogenide cells, another k-point moved the value at 300 K by up to 4%, and the recommended 500 eV by about 1% at most. Leaving out the Born charges' forces lowered it by 2 to 6%. VASP's force constants, with our own sum, gave 7% more in one cell. Twice the atoms moved GeSe₂'s by −1 ± 3%.", "at_300_k_w_per_m_k": 0.14, "its_standard_error_over_the_cells": 0.002, "by_cell_at_300_k_w_per_m_k": {"1": 0.141, "2": 0.135, "3": 0.143, "4": 0.14, "5": 0.137, "6": 0.144}, "thermal_diffusivity_at_300_k_mm2_per_s": 0.106, "by_temperature_w_per_m_k": {"100 K": 0.128, "150 K": 0.135, "200 K": 0.138, "250 K": 0.139, "300 K": 0.14, "400 K": 0.141, "500 K": 0.141, "600 K": 0.141}}, "minimum_thermal_conductivity": {"method": "Cahill and Pohl's formula, for comparison, with the speeds of sound from Voigt's averages of VASP's r²SCAN+rVV10 elastic constants. For those a learned potential proposed how the ions follow a strain.", "known_error": "It reads high. For about 35 chalcogenides, the value at 300 K was a median 1.3 times the measured one, and 1.1 to 2.1 for eight in ten. Such cells' Young's moduli average about 14% under the measured ones, so the speeds are probably a little low.", "longitudinal_and_transverse_speeds_km_per_s": [2.47, 1.35], "at_300_k_w_per_m_k": 0.29, "at_high_temperature_w_per_m_k": 0.3}, "thermodynamics": {"method": "Our harmonic sums over the same r²SCAN+rVV10 modes of our DFT code, at constant volume.", "known_error": "They weren't checked against measurements. They leave out anharmonicity, expansion, the glass transition and the configurational entropy.", "heat_capacity_j_per_g_k": {"100 K": 0.198, "150 K": 0.234, "200 K": 0.251, "250 K": 0.26, "300 K": 0.265, "400 K": 0.27, "500 K": 0.273, "600 K": 0.274}, "vibrational_entropy_at_300_k_j_per_k_and_mole_of_atoms": 41.9, "zero_point_energy_mev_per_atom": 25.3}, "vibrations": {"method": "Our sums over the same harmonic r²SCAN+rVV10 modes and Allen–Feldman diffusivities of our DFT code, with the cells pooled. A participation ratio is 1 where all atoms share a mode's energy equally.", "known_error": "They weren't checked against measurements. In four cells of various glasses, VASP's wavenumbers agreed within about 5 cm⁻¹ (root mean square). So small a cell describes the lowest band poorly, and overstates a localised mode's participation ratio.", "columns": ["per cent of the modes", "their mean diffusivity in mm²/s", "per cent of the conductivity at 300 K", "their mean participation ratio at Γ", "per cent of the infrared intensity at Γ, by the Born charges of cells 1, 2, 3, 4 and 5"], "by_wavenumber_per_cm": {"0 to 20": [2.1, 0.518, 10.6, 0.3, 0.7], "20 to 40": [8.5, 0.295, 24.8, 0.39, 2.1], "40 to 60": [11.6, 0.201, 22.9, 0.41, 3.7], "60 to 80": [11.7, 0.148, 16.9, 0.43, 5.1], "80 to 100": [10.2, 0.109, 10.9, 0.43, 5.5], "100 to 120": [7.1, 0.072, 4.9, 0.34, 4.2], "120 to 140": [4.7, 0.034, 1.5, 0.19, 5.0], "140 to 160": [3.6, 0.02, 0.7, 0.12, 8.6], "160 to 180": [4.0, 0.018, 0.7, 0.11, 5.4], "180 to 200": [6.2, 0.018, 1.0, 0.12, 10.4], "200 to 220": [8.4, 0.021, 1.6, 0.14, 11.8], "220 to 240": [8.1, 0.02, 1.5, 0.14, 12.3], "240 to 260": [8.0, 0.02, 1.4, 0.13, 13.7], "260 to 280": [4.4, 0.011, 0.4, 0.08, 7.8], "280 to 300": [1.2, 0.004, 0.0, 0.05, 3.4], "300 to 320": [0.1, 0.0, 0.0, 0.03, 0.3]}}, "dielectric_response": {"method": "Perturbation theory in r²SCAN+rVV10 by our DFT code, on one shifted k-point, with the ions' part from the harmonic modes at Γ. One soft mode can dominate that part in a cell, so these are medians over cells 1, 2, 3, 4 and 5.", "known_error": "These weren't checked against measurements, and defect levels in a quenched cell's gap can inflate them. In 99 chalcogenide cells the electronic constant was a median 6% above that of a method in VASP, and the static one 9%. In cells 1, 2, 3, 4 and 5, the program warned that the k-points may be too few for this response.", "electronic_dielectric_constant": 12.9, "static_dielectric_constant": 18.2, "mean_born_charges_e": {"As": 0.4, "Ge": 2.0, "Se": -1.65, "Te": -0.96}}, "run_times": ["r²SCAN+rVV10 relaxation, perturbation theory with a field and Allen–Feldman sums in our DFT code, 5 runs (99 to 101 atoms): 975 to 1,594 s each on 16 vCPUs (AMD EPYC).", "r²SCAN+rVV10 relaxation, perturbation theory and Allen–Feldman sums in our DFT code (101 atoms): 1,462 s on 16 vCPUs (AMD EPYC)."]}